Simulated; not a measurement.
{"formula": "ZrRhSi", "space_group": "Pnma", "property": "surface energy and work function", "of": {"face": "(1 0 1)", "termination": "ZrSi, with Zr at 0.19 Å beneath it as cut"}, "method": {"name": "r²SCAN on a slab", "program": "dft", "known_error": "In our r²SCAN tests, work functions were 0.2 eV too low on average and up to 0.7 (37 faces of 16 crystals), and five elements' mean surface energies within 21% of measurement; compounds' are untested."}, "notes": ["The surface stress is rough: in our test on one face of a metal, it went from 0.8 to 1.9 N/m with the mesh and the thickness.", "The cut breaks 15.4 Zr–Rh (3.08 Å), 15.4 Zr–Si (2.81 Å), 15.4 Zr–Zr (3.41 to 3.42 Å) and 5.1 Rh–Si (2.52 Å) bonds per nm², for the two new faces together.", "The slab is bare and stoichiometric. A learned potential (PET-OMat) chose its cut and starting positions, from which r²SCAN relaxed it. A reconstruction may have been missed, and no other thickness was tried."], "values": {"surface_energy_J_per_m2": 2.1, "work_function_eV": 3.57, "tensile_surface_stress_averaged_over_directions_N_per_m": 1.2, "outer_atoms_move_out_from_slab_middle_A": {"Zr": -0.11, "Si": -0.04}}, "structure": {"cell": {"a": 6.576, "b": 3.929, "c": 7.43}, "sites": [["Zr", "4c", 0.0176, 0.25, 0.1867], ["Rh", "4c", 0.1471, 0.25, 0.5669], ["Si", "4c", 0.2762, 0.25, 0.8859]], "relaxed_in": "r²SCAN", "starting_structure": "a calculated one from the Open Quantum Materials Database", "slab": {"atoms": 36, "thickness_A": 14.8, "surface_cell": {"a": 3.93, "b": 9.92, "gamma": 90.0}}}, "ground_state": {"method": "r²SCAN", "program": "dft", "energy_above_hull_meV_per_atom": 0, "magnetic_order": "none"}, "run_times": {"this_property": ["The learned potential PET-OMat, first guess at the structure, which DFT may not use (12 atoms): 7 s on 4 vCPUs (Intel Xeon).", "The learned potential PET-OMat, screening and relaxations of candidate slabs, 3 runs (at most 112 atoms): from 40 s (1 face) to 3.1 min (13 faces) on 16 vCPUs (AMD EPYC), summing to 5.0 min.", "r²SCAN relaxation in a fixed cell, 4 runs (cell with vacuum): from 25 s (24 atoms, 50 k-points, 6 steps) to 69 s (24 atoms, 60 k-points, 6 steps) on 16 vCPUs (AMD EPYC), summing to 3.2 min.", "r²SCAN single point, 7 runs: from 15 s (12 atoms, 1,134 k-points) to 63 s (24 atoms, 126 k-points, cell with vacuum) on 16 vCPUs (AMD EPYC), summing to 4.1 min.", "Together these used 3.3 vCPU-hours.", "These runs were for 4 cuts of its faces together."]}}